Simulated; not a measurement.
{"formula": "CaMg(SO4)2", "space_group": "P-3m1", "property": "relaxed structure and formation energy", "method": {"name": "r²SCAN", "program": "dft", "known_error": "On oxides and halides in our tests, it missed measured formation enthalpies by 0.07 eV per atom and volumes by 1% on average. Its competing phases and elements may have used any of our builds. Put on one zero, their energies agreed within 0.13 meV per atom in nine of ten, but about one magnetic run in fifty ended in another state."}, "notes": ["A learned potential took the relaxation's first steps, and DFT finished it. No distortion of lower symmetry was looked for, except any that an order of spins or orbitals brings, so the crystal may be unstable against one.", "The hull is built from a list of measured and predicted phases of these elements, in the same method. Most of those were relaxed by a learned potential and then loosely by DFT, which in a few left the potential's cell as it was.", "A label such as O1 counts that element's sites, in the structure's order.", "Our list of phases has no other structure of this formula, so none was compared.", "The gap in r²SCAN is typically 20 to 30% too narrow, by our tests."], "structure": {"cell": {"a": 5.087, "c": 6.614}, "sites": [["Ca", "1a", 0, 0, 0], ["Mg", "1b", 0, 0, 0.5], ["S", "2d", "1/3", "2/3", 0.2237], ["O", "2d", "1/3", "2/3", 0.0021], ["O", "6i", 0.1749, 0.8251, 0.2967]], "relaxed_in": "r²SCAN", "before_relaxation": {"source": "a calculated one from the Alexandria database", "space_group": "P-3m1", "cell": {"a": 5.131, "c": 6.739}, "sites": [["Ca", "1a", 0, 0, 0], ["Mg", "1b", 0, 0, 0.5], ["S", "2d", "1/3", "2/3", 0.2254], ["O", "2d", "1/3", "2/3", 0.0067], ["O", "6i", 0.175, 0.825, 0.2975]]}}, "values": {"formation_energy_eV_per_atom": -2.222, "energy_above_hull_meV_per_atom": 35, "cohesive_energy_eV_per_atom": 4.92, "band_gap_eV": 6.57, "gap_is_direct": true, "least_direct_gap_eV": 6.57, "density_g_per_cm3": 2.87, "volume_Å3_per_atom": 12.35, "magnetic_order": "none", "dimensions_of_bonding": 3, "is_polar": false, "nearest_neighbours_Å": {"S–O": 1.47, "Mg–O": 2.04, "Ca–O": 2.49}, "neighbours": {"Ca": "12 O (6 at 2.49 and 6 at 2.94 Å)", "Mg": "6 O at 2.04 Å [MgO₆ octahedron, angles 81 to 99°]", "S": "4 O (1 at 1.47 and 3 at 1.48 Å)", "O1": "1 S at 1.47 Å and 3 Ca at 2.94 Å", "O2": "1 S at 1.48 Å, 1 Mg at 2.04 Å and 1 Ca at 2.49 Å"}, "shortest_distances_of_other_pairs_Å": {"Ca–S": 3.29, "Ca–Mg": 3.31}, "lowest_mixture_of_other_formulas": [{"formula": "CaSO4", "space_group": "Cmcm", "share_of_atoms": 0.5, "formation_energy_eV_per_atom": -2.392, "structure_is_from": "the Materials Project"}, {"formula": "MgSO4", "space_group": "Cmcm", "share_of_atoms": 0.5, "formation_energy_eV_per_atom": -2.123, "structure_is_from": "the Materials Project"}], "energy_above_that_mixture_meV_per_atom": 35}, "notes_on_the_results": {"notes": ["Through its 12 O, Ca shares faces with 2 Mg, and edges with 6 Ca and 6 S. Through its 6 O, Mg shares faces with 2 Ca, and corners with 6 S. Through its 4 O, S shares edges with 3 Ca, and corners with 3 Mg.", "The formation energy is relative to fcc Ca, hcp Mg, orthorhombic S₈ and O₂ molecules.", "No moments survive from a start with parallel spins.", "The band gap is direct, at Γ."]}, "run_times": {"relaxation_and_ground_state": ["The learned potential PET-MAD, first guess at the structure, which DFT may not use (12 atoms): 26 s on 4 vCPUs (AMD EPYC).", "r²SCAN single point, 2 runs (12 atoms): 11 s (72 k-points, spin-polarised) and 12 s (288 k-points) on 4 vCPUs (AMD EPYC).", "r²SCAN relaxation (12 atoms, 72 k-points, 6 steps): 13 s on 4 vCPUs (AMD EPYC).", "r²SCAN single point with band energies, 2 runs (12 atoms, 72 k-points): 6 s (bands at 4 k-points) and 14 s (bands at 78 k-points) on 4 vCPUs (AMD EPYC).", "Together these used 5.5 vCPU-minutes."]}}